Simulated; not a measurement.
{"formula": "Ti2AlC", "space_group": "P6_3/mmc", "property": "the optical frequencies, with the atoms that move in each", "method": {"name": "lattice dynamics at Γ, starting from the crystal as relaxed in HSE06", "program": "our DFT code", "run_in": "HSE06", "as_run": ["Our DFT code calculated the vibrations at Γ from displacements in HSE06, for the relaxed crystal. No second code here has checked a metal's vibrations in a hybrid."], "in_general": "The harmonic frequencies at the zone centre of the primitive cell are calculated in the ground state's own method and magnetic order, for a metal or an insulator. They leave out the longitudinal shift, anharmonicity and the rest of the zone, so they can't show that a crystal is stable. Against 15 or more crystals' measurements, r²SCAN's and HSE06's highest frequency was typically 2 or 3% off, more if soft. Our DFT code gives the force constants, or VASP the forces on displaced atoms, from which our own scripts take them. The scripts impose the crystal's symmetry and the acoustic sum rule, and find the modes."}, "notes": ["Our DFT code calculated the vibrations at Γ from displacements in HSE06, for the relaxed crystal. No second code here has checked a metal's vibrations in a hybrid."], "values": {"lowest_optical_vibration_at_Γ_in_cm⁻¹": 101, "highest_vibration_at_Γ_without_the_longitudinal_shift_in_cm⁻¹": 670}, "structure": {"cell": {"a": 3.044, "c": 13.669}, "sites": [["Ti", "4f", "1/3", "2/3", 0.583], ["Al", "2c", "1/3", "2/3", 0.25], ["C", "2a", 0, 0, 0]], "relaxed_in": "HSE06", "starting_structure": "a calculated one from the Materials Project"}, "notes_on_the_results": {"notes": ["Optical vibrations at Γ in cm⁻¹, each with the element that has the largest share of its kinetic energy: 101 (×2, 89% Ti), 154 (90% Ti), 154 (×2, 94% Al), 183 (×2, 80% Al), 263 (82% Al), 279 (×2, 94% Ti), 280 (×2, 100% Ti), 321 (80% Al), 381 (100% Ti), 414 (82% Ti), 618 (90% C), 626 (90% C), 670 (×2, 89% C), 670 (×2, 89% C).", "Each element's frequency in cm⁻¹, if one of its atoms moved in every primitive cell, all in step, with the other atoms held, as a root mean square over sites and directions: Ti 281, Al 215 and C 620. That leaves out the forces between an atom and its own copies, the nearest 3.0 Å away, so an atom that moved alone could be far faster. The root mean square of all the frequencies at Γ, with the three acoustic ones as zero, is 383 cm⁻¹."]}, "run_times": {"this_calculation": ["Our DFT code, HSE06 finite-difference Γ-point phonons with their ground state (8 atoms, 1,024 k-points): 17 min on 32 vCPUs (Intel Xeon).", "Our DFT code, r²SCAN single point with band energies (8 atoms, 507 k-points, bands at 174 k-points): 6 s on 4 vCPUs (AMD EPYC).", "Together these used 8.9 vCPU-hours."]}}